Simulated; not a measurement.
{"formula": "Cu2InGaTe2Se2", "space_group": "C2", "property": "point defect", "of": {"defect": "Si on Ga's site"}, "method": {"name": "r²SCAN+rVV10 supercell at one k-point, searched from several starting structures in PBEsol, corrected for its size, and set against HSE06's band edges", "program": "VASP 6.6.1, with our DFT code for the band edges and the permittivity, and pydefect 0.10.1 for the correction", "known_error": "Twenty donors' levels were 0.15 eV from measured ones on average, but the seven deeper than 0.1 eV were 0.4 off and the worst 1.4; formation energies were 0.5 eV off for Schottky and Frenkel pairs, nearly all in halides, and a like calculation of neutral oxygen vacancies was 0.8 eV off."}, "notes": ["Charges from +1 to −1 were calculated, in a supercell of 48 atoms whose images lie 11.0 Å apart. There, at one mean-value k-point, away from Γ, VASP relaxed eleven defect structures with PBEsol, and then, with r²SCAN+rVV10, the best at each charge that the defect held. A relaxation stops, often at its first step in the second functional, once it is predicted to gain under 4 meV more in the first or 8 meV in the second, and that gain is counted. One that runs out of steps may have up to 50 meV left. The size correction (after Kumagai and Oba) uses a static permittivity of 12.0 to 12.6 by axis, from our DFT code's perturbation theory with r²SCAN. That functional gives this crystal a direct gap of only 0.38 eV, so the permittivity is a rough one, from a coarse k-mesh that avoids the points of high symmetry.", "Only the nearest neighbours are listed, so longer bonds may be left out.", "The remaining notes are on the crystal's structure and ground state.", "r²SCAN+rVV10 puts Cu's and Ag's filled d levels too high, so such a compound's gap is typically 0.6 to 1.1 eV too narrow, and can close.", "With spin–orbit coupling a gap in r²SCAN+rVV10 is usually too narrow, so it needn't be nearer the real one than the gap without."], "caution": "Some of these results are doubtful; see the notes after them.", "values": {"host_band_gap_eV": 0.97, "stable_charges": [1, 0], "transition_levels": [{"charges": "+1/0", "above_valence_band_eV": 0.97, "below_conduction_band_eV": 0.01, "kind": "shallow donor"}], "formation_energy_with_fermi_level_at_valence_band_top_eV": {"+1": 0.14, "0": 1.11, "-1": 2.32}, "formation_energy_with_fermi_level_in_mid_gap_eV": 0.63, "growth_for_these_energies": {"favours_the_defect": "most", "chemical_potentials_from_elements_at_0_K_eV": {"Si": -0.32, "Ga": -1.02}, "in_equilibrium_with": ["the phases into which the crystal would decompose, in its place", "solid CuGaSe₂ from the Materials Project", "solid Cu₄Si from our own calculations", "solid SiSe₂ (structure by analogy)", "solid Cu₅Si₂Se₇ (structure by analogy)"]}}, "structure": {"cell": {"a": 8.336, "b": 11.744, "c": 5.893, "beta": 134.89}, "sites": [["Cu", "2a", 0, 0, 0], ["Cu", "2b", 0, 0.2748, 0.5], ["In", "2a", 0, 0.5055, 0], ["Ga", "2b", 0, 0.769, 0.5], ["Te", "4c", 0.2236, 0.1433, 0.9858], ["Se", "4c", 0.2354, 0.8826, 0.4725]], "relaxed_in": "r²SCAN+rVV10", "starting_structure": "a calculated one from the Materials Project"}, "ground_state": {"method": "r²SCAN+rVV10", "program": "our DFT code", "energy_above_hull_meV_per_atom": 34, "magnetic_order": "none"}, "notes_on_the_results": {"notes": ["Aligned by the mean electrostatic potential, HSE06's valence-band top lies 0.43 eV below r²SCAN+rVV10's, and its conduction-band bottom 0.20 eV above r²SCAN+rVV10's, whose gap is 0.35 eV with the supercell's settings. These values leave out spin–orbit coupling, which narrows the ground state's gap by 0.11 eV. Unless it is said below, a deep level stays put while those edges move, so its depth changes by that edge's shift.", "The level (+1/0) is shallow: no deeper state of its electron was found by a search that began in PBEsol, and a hydrogen-like model with a calculated band mass of 0.093 free-electron masses binds it by under 0.01 eV. No negative state was found to be stable in the gap (though the crossing (+1/−1) lies only 0.12 eV inside the conduction band).", "At a charge of +1, it has 2 Se at 2.36 Å and 2 Te at 2.54 Å, where Ga had 2 Se at 2.47 Å and 2 Te at 2.61 Å.", "At a charge of −1 it or the atoms near it can rearrange, but the best such structure that was found misses being stable by 0.24 eV where it comes nearest: it has 2 Se at 2.63 to 2.68 Å and 2 Te at 2.72 Å, where Ga had 2 Se at 2.47 Å and 2 Te at 2.61 Å, and lies 0.5 Å off the site.", "These energies put the crystal 34 meV per atom above its competing phases of other formulas, so it is taken as level with them, which narrows the chemical potentials' range or fixes them."]}, "run_times": {"this_property": ["Our DFT code, r²SCAN single point, 2 runs (8 atoms): 21 s (48 k-points) and 23 s (200 k-points) on 4 vCPUs.", "Our DFT code, r²SCAN single point with band energies (8 atoms, 128 k-points, bands at 180 k-points): 18 s on 16 vCPUs (AMD EPYC).", "Our DFT code, r²SCAN single point with band energies, 2 runs (8 atoms): 15 s (128 k-points, bands at 5 k-points) and 19 s (112 k-points, bands at 4 k-points) on 4 vCPUs.", "Our DFT code, HSE06 single point with band energies (8 atoms, 75 k-points, bands at 2 k-points): 2.3 min on 16 vCPUs (AMD EPYC).", "Our DFT code, HSE06 single point (8 atoms, 75 k-points): 77 s on 16 vCPUs (AMD EPYC).", "Our DFT code, r²SCAN DFPT permittivity and Born charges with their ground state (8 atoms, 45 k-points): 8.3 min on 4 vCPUs (Intel Xeon 6975P-C).", "Our DFT code, r²SCAN DFPT Γ-point phonons with their ground state (8 atoms, 45 k-points): 45 min on 4 vCPUs (Intel Xeon 6975P-C).", "pydefect, finite-size charge corrections, 10 runs: 2 to 3 s each on 4 vCPUs (AMD EPYC), summing to 26 s.", "Its runs, timed or not, include those on the perfect crystal, and any on an element, but not those behind its hull of competing phases."]}}